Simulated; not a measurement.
{"material": "amorphous SiO₂/largely crystalline HfO₂ with an oxide layer of 50% Ba and 50% Tl, at 10.9×10¹⁴ cations/cm²", "family": "thinner and thicker dipole layers between amorphous silica and largely crystalline hafnia", "design": {"dopant": "Tl", "codopant": "Ba", "share": 50, "cations": 12}, "added_cations_1e14_per_cm2": {"Ba": 5.44, "Tl": 5.44}, "method": "Learned potentials made this structure. NEP89 quenched the two films, and PET-MAD relaxed them, and then, with every mass set to 25 u, melted the middle of the stack at 5000 K, held it at 3200 K for 4.5 ps, cooled it to 1400 K in 9 ps and then to 100 K, and relaxed it. r²SCAN at 500 eV (PAW, Γ point, dipole correction) then relaxed it for up to 12 steps, towards 0.12 eV/Å. Atoms tagged 0 stayed where the potentials put them, and those tagged 2 moved as one body. The undoped stacks' and crystalline oxides' values were calculated beforehand in the DFT code, with the same PAW files. A threshold shift is the vacuum step of a blank, which is the same stack with a layer of HfO₂, less this stack's. The blank's layer has as many cations as this one. What HSE06 adds to the blank is taken from a blank with eight. No cell was tested for whether bonds still join the silica to the hafnia.", "check_against_measurements": "At this dose the method failed its check. With La, Al and Y, mean shifts from the blank were 0.37 V off, where predicting no shift gives 0.29, though the three came out in the measured order. From the stack with no layer, which wasn't the check's zero, they were 0.20 V off. The measured values were interpolated or scaled from other doses, and the other elements and quantities are unchecked at this one. No measured shift was compared for Ba. No measured shift was compared for Tl.", "limits": "There is no silicon channel, gate metal or fixed charge, and the layer was put at the interface by hand. The potentials have no explicit long-range electrostatics. PET-MAD's energies favour large dipoles more than r²SCAN's do, so it probably exaggerates differences between layers. The slab's free faces can set its gap. The melt's height is fixed by an assumed volume for each oxide, which the added thickness mostly repeats.", "note": "This is one small glass. Its step scatters from glass to glass by 0.6 to 1.2 V, depending on the layer, so only the mean of many is a prediction. A state's shares are as the DFT code divides it among the atoms, and another division would give other shares.", "zero_of_the_shifts": "The blank only adds HfO₂ to HfO₂, which should shift nothing, yet its vacuum step lies 0.41 ± 0.05 V from that of the stack with no layer, for an unknown cause. So the zero of these shifts is unsure by about that much, and those from the blank were mostly more negative than the measured ones.", "threshold_shift_of_all_cells_V": {"mean": -1.543, "standard_error": 0.081, "cells": 124, "mean_from_the_stack_with_no_layer": -1.138}, "r2SCAN": {"vacuum_step_hafnia_less_silica_eV": 0.098, "slab_gap_eV": 2.875, "highest_filled_state_shares": {"O": 0.59, "Si": 0.0, "Hf": 0.02, "Tl": 0.35, "Ba": 0.04}, "lowest_empty_state_shares": {"O": 0.33, "Si": 0.02, "Hf": 0.02, "Tl": 0.46, "Ba": 0.17}, "threshold_shift_V": -1.815, "largest_force_left_eV_per_angstrom": 0.072, "dopants": {"Ba": {"effective_coordination_number": 5.66, "oxygen_bond_angstrom": 2.733, "share_of_its_oxygens_on_Si": 0.29, "share_of_its_oxygens_on_Hf": 0.68}, "Tl": {"effective_coordination_number": 2.64, "oxygen_bond_angstrom": 2.443, "share_of_its_oxygens_on_Si": 0.38, "share_of_its_oxygens_on_Hf": 0.54}}, "Si_O_Si_bridges": 45, "oxygens_on_one_Si": 6, "O_O_bonds": 0}, "structure_from_the_learned_potentials": {"cell_angstrom": [10.5, 10.5, 31.0], "elements": "O O Si O O O O O O Si Si Si Si O O Si O Si O O O Si Si O O Si O O Si O O O O Si O Si Si O O Si O O O O O O O O Si O O O Si O O O O Si Si Si Si O Si Si O O O O O Si O O Hf O O Hf O Hf Hf O O O Hf Hf O O Hf O Hf O Hf O O O Hf O Hf O O O O O Hf O O O O O O O O O O O O O O O O Hf O O Hf Hf O O O Hf O O Hf Hf O O O Hf O O Hf Hf O Hf Hf Hf O Tl Tl Ba Tl Ba Ba Tl O O O O O O Tl Tl O Ba O Ba Ba", "tags": "110010010100100011101110111010101001111001101001011001010110000100111010212121212121211122222212111112212222111211112111111211222211222212212122111111111111111111111", "positions_angstrom": [[0.566, 2.943, 12.421], [4.438, 8.499, 10.02], [0.344, 5.976, 6.303], [9.718, 9.804, 5.491], [4.706, 1.626, 10.138], [4.152, 6.838, 7.99], [7.251, 0.693, 5.376], [8.578, 2.298, 12.833], [0.529, 8.757, 7.61], [6.778, 9.735, 12.814], [0.458, 9.596, 8.982], [3.5, 6.407, 6.562], [5.232, 5.247, 11.894], [6.832, 5.11, 6.853], [0.654, 3.058, 8.034], [5.507, 4.121, 6.721], [6.879, 10.453, 9.84], [9.353, 8.548, 11.308], [7.886, 5.54, 9.255], [6.113, 8.684, 7.995], [1.902, 2.281, 10.317], [5.275, 3.136, 9.754], [8.186, 5.628, 10.84], [4.323, 5.068, 6.106], [0.287, 8.614, 12.135], [1.625, 9.403, 11.604], [5.522, 4.108, 15.878], [5.189, 3.599, 8.229], [0.614, 2.089, 9.335], [5.562, 2.706, 5.849], [6.768, 5.63, 11.616], [8.28, 10.356, 7.579], [6.235, 0.681, 12.19], [6.818, 10.139, 8.262], [4.544, 0.043, 5.459], [1.882, 2.021, 11.956], [5.237, 5.354, 14.883], [5.628, 8.668, 12.378], [9.626, 9.221, 9.857], [5.759, 1.071, 6.012], [3.595, 9.379, 7.61], [4.24, 6.537, 11.829], [6.801, 2.682, 10.292], [9.48, 6.137, 7.232], [3.043, 2.438, 12.935], [8.721, 3.647, 7.583], [3.735, 7.748, 5.6], [1.688, 9.239, 9.997], [0.486, 8.895, 5.976], [9.177, 4.497, 11.417], [8.942, 7.013, 11.162], [1.92, 6.02, 6.78], [4.563, 8.34, 8.414], [9.788, 2.216, 10.282], [1.916, 9.595, 5.531], [4.68, 4.268, 10.732], [0.292, 7.362, 5.406], [4.346, 8.129, 11.585], [6.212, 1.176, 10.656], [8.717, 0.44, 6.107], [3.476, 9.358, 5.981], [0.119, 4.393, 5.824], [10.071, 3.192, 6.818], [9.538, 2.932, 11.742], [9.642, 1.796, 6.106], [0.574, 0.648, 8.606], [2.972, 8.75, 12.243], [1.495, 0.422, 12.118], [3.819, 6.027, 15.332], [8.234, 5.179, 7.72], [8.204, 9.324, 12.126], [5.866, 0.78, 7.609], [6.635, 5.866, 24.098], [1.034, 0.915, 19.113], [4.886, 6.98, 23.807], [8.317, 4.772, 21.455], [6.634, 4.493, 25.57], [5.107, 2.466, 21.328], [1.388, 3.202, 25.198], [6.28, 8.149, 20.752], [3.137, 4.494, 25.569], [6.395, 0.619, 21.84], [8.386, 8.453, 25.194], [4.98, 0.286, 18.093], [1.389, 9.708, 23.611], [3.066, 5.549, 22.02], [0.105, 9.607, 18.729], [3.459, 0.676, 21.861], [3.135, 5.866, 24.095], [3.135, 9.743, 25.57], [10.136, 0.62, 24.094], [10.136, 4.496, 25.571], [3.136, 2.052, 25.624], [6.636, 7.302, 25.623], [2.653, 7.908, 19.732], [1.387, 4.457, 23.614], [1.339, 4.676, 21.406], [1.557, 5.996, 19.845], [3.704, 7.995, 21.55], [8.33, 2.298, 18.931], [6.92, 9.953, 14.374], [8.384, 4.458, 23.615], [8.386, 3.202, 25.197], [10.089, 5.781, 21.986], [10.136, 2.054, 25.622], [3.135, 7.302, 25.62], [4.886, 1.731, 23.807], [10.136, 7.305, 25.622], [9.39, 7.963, 19.138], [1.676, 8.425, 17.99], [4.87, 4.251, 20.473], [8.384, 9.707, 23.61], [7.02, 6.858, 17.397], [8.9, 10.471, 19.682], [6.297, 1.476, 17.12], [10.218, 0.776, 21.913], [8.385, 6.982, 23.806], [1.29, 9.252, 20.551], [6.63, 5.794, 22.068], [8.141, 0.787, 17.641], [4.249, 6.663, 19.29], [7.918, 5.8, 19.804], [7.404, 7.802, 19.042], [6.636, 0.617, 24.097], [1.396, 4.198, 16.19], [4.05, 9.56, 19.507], [10.135, 9.746, 25.563], [1.387, 8.453, 25.194], [4.886, 9.704, 23.613], [1.387, 1.734, 23.807], [8.62, 1.672, 20.82], [1.553, 0.948, 21.0], [4.887, 4.455, 23.612], [6.637, 2.052, 25.623], [6.636, 9.744, 25.569], [4.886, 8.45, 25.196], [9.77, 3.368, 21.01], [8.386, 1.733, 23.806], [3.136, 0.617, 24.098], [4.837, 6.186, 21.168], [1.386, 6.982, 23.805], [4.947, 9.571, 21.378], [10.135, 5.868, 24.098], [4.887, 3.201, 25.196], [7.107, 3.045, 21.312], [8.718, 3.829, 14.865], [10.119, 5.687, 18.227], [5.249, 1.766, 14.68], [5.429, 8.169, 16.043], [2.146, 9.246, 15.685], [6.645, 4.045, 18.232], [8.524, 7.178, 15.434], [6.393, 6.447, 14.652], [3.768, 0.379, 16.552], [2.087, 2.91, 20.936], [6.729, 9.641, 18.196], [5.01, 4.598, 13.366], [9.684, 10.006, 17.036], [1.005, 1.959, 16.504], [9.472, 0.337, 14.317], [8.823, 1.907, 16.096], [3.187, 4.761, 17.757], [4.95, 1.694, 19.558], [9.651, 8.444, 21.742], [2.043, 4.762, 13.896]]}, "structure_after_r2SCAN": {"cell_angstrom": [10.5, 10.5, 31.0], "elements": "O O Si O O O O O O Si Si Si Si O O Si O Si O O O Si Si O O Si O O Si O O O O Si O Si Si O O Si O O O O O O O O Si O O O Si O O O O Si Si Si Si O Si Si O O O O O Si O O Hf O O Hf O Hf Hf O O O Hf Hf O O Hf O Hf O Hf O O O Hf O Hf O O O O O Hf O O O O O O O O O O O O O O O O Hf O O Hf Hf O O O Hf O O Hf Hf O O O Hf O O Hf Hf O Hf Hf Hf O Tl Tl Ba Tl Ba Ba Tl O O O O O O Tl Tl O Ba O Ba Ba", "tags": "110010010100100011101110111010101001111001101001011001010110000100111010212121212121211122222212111112212222111211112111111211222211222212212122111111111111111111111", "positions_angstrom": [[0.626, 2.936, 12.405], [4.452, 8.574, 10.004], [0.344, 5.976, 6.303], [9.718, 9.804, 5.491], [4.766, 1.643, 10.155], [4.152, 6.838, 7.99], [7.251, 0.693, 5.376], [8.564, 2.541, 12.812], [0.529, 8.757, 7.61], [6.809, 9.783, 12.842], [0.458, 9.596, 8.982], [3.5, 6.407, 6.562], [5.381, 5.306, 11.877], [6.832, 5.11, 6.853], [0.654, 3.058, 8.034], [5.507, 4.121, 6.721], [6.896, 10.436, 9.834], [9.374, 8.591, 11.297], [7.883, 5.579, 9.235], [6.113, 8.684, 7.995], [1.94, 2.324, 10.264], [5.347, 3.141, 9.752], [8.306, 5.659, 10.797], [4.323, 5.068, 6.106], [0.298, 8.717, 12.115], [1.662, 9.438, 11.576], [5.314, 4.582, 15.97], [5.189, 3.599, 8.229], [0.631, 2.086, 9.335], [5.562, 2.706, 5.849], [6.932, 5.646, 11.639], [8.28, 10.356, 7.579], [6.356, 0.741, 12.182], [6.818, 10.139, 8.262], [4.544, 0.043, 5.459], [1.976, 2.085, 11.907], [5.252, 5.737, 14.834], [5.578, 8.796, 12.418], [9.618, 9.266, 9.842], [5.759, 1.071, 6.012], [3.595, 9.379, 7.61], [4.39, 6.577, 11.698], [6.885, 2.666, 10.206], [9.48, 6.137, 7.232], [3.166, 2.589, 12.797], [8.721, 3.647, 7.583], [3.735, 7.748, 5.6], [1.698, 9.234, 9.973], [0.486, 8.895, 5.976], [9.362, 4.541, 11.238], [9.064, 7.041, 11.095], [1.92, 6.02, 6.78], [4.563, 8.34, 8.414], [9.825, 2.172, 10.303], [1.916, 9.595, 5.531], [4.835, 4.284, 10.753], [0.292, 7.362, 5.406], [4.383, 8.172, 11.563], [6.281, 1.188, 10.642], [8.717, 0.44, 6.107], [3.476, 9.358, 5.981], [0.119, 4.393, 5.824], [10.071, 3.192, 6.818], [9.601, 2.992, 11.716], [9.642, 1.796, 6.106], [0.574, 0.648, 8.606], [2.962, 8.688, 12.209], [1.675, 0.462, 12.076], [3.882, 6.615, 14.897], [8.234, 5.179, 7.72], [8.171, 9.279, 12.096], [5.866, 0.78, 7.609], [7.118, 6.352, 23.814], [1.564, 1.428, 18.718], [5.369, 7.466, 23.523], [8.793, 5.272, 21.182], [7.117, 4.979, 25.286], [5.603, 2.867, 21.051], [1.871, 3.688, 24.914], [6.766, 8.621, 20.482], [3.62, 4.98, 25.285], [6.819, 1.101, 21.529], [8.87, 8.939, 24.91], [5.404, 0.738, 17.828], [1.872, 10.194, 23.327], [3.54, 5.988, 21.74], [0.649, 10.103, 18.37], [3.938, 1.183, 21.57], [3.618, 6.352, 23.811], [3.619, 10.229, 25.286], [10.619, 1.106, 23.81], [10.619, 4.982, 25.287], [3.619, 2.538, 25.34], [7.119, 7.788, 25.339], [3.157, 8.319, 19.393], [1.871, 4.943, 23.33], [1.775, 5.147, 21.159], [2.001, 6.464, 19.607], [4.153, 8.424, 21.242], [8.815, 2.832, 18.634], [6.989, 10.005, 14.389], [8.867, 4.944, 23.331], [8.87, 3.688, 24.913], [10.561, 6.282, 21.721], [10.619, 2.54, 25.338], [3.618, 7.788, 25.336], [5.369, 2.217, 23.523], [10.619, 7.791, 25.338], [10.003, 8.472, 19.0], [2.15, 8.857, 17.669], [5.384, 4.684, 20.21], [8.868, 10.193, 23.326], [7.712, 7.389, 17.211], [9.409, 10.975, 19.398], [6.716, 1.987, 16.928], [10.772, 1.302, 21.596], [8.869, 7.468, 23.522], [1.839, 9.794, 20.2], [7.109, 6.265, 21.783], [8.556, 1.241, 17.446], [4.699, 7.026, 18.995], [8.454, 6.34, 19.547], [8.019, 8.374, 18.861], [7.119, 1.103, 23.813], [1.897, 4.097, 15.952], [4.531, 9.994, 19.235], [10.618, 10.232, 25.279], [1.87, 8.939, 24.91], [5.369, 10.19, 23.329], [1.871, 2.22, 23.523], [9.168, 2.209, 20.5], [2.073, 1.426, 20.629], [5.37, 4.941, 23.328], [7.12, 2.538, 25.339], [7.12, 10.23, 25.285], [5.37, 8.936, 24.912], [10.297, 3.904, 20.714], [8.869, 2.219, 23.522], [3.619, 1.103, 23.814], [5.3, 6.602, 20.892], [1.869, 7.468, 23.521], [5.41, 9.994, 21.101], [10.618, 6.354, 23.814], [5.37, 3.687, 24.912], [7.623, 3.514, 21.01], [9.343, 4.107, 14.764], [10.585, 6.294, 17.961], [5.739, 2.206, 14.535], [5.838, 8.366, 16.284], [2.889, 9.182, 15.274], [7.059, 4.615, 17.972], [8.791, 7.499, 15.01], [6.576, 6.63, 14.695], [4.256, 0.727, 16.254], [2.549, 3.426, 20.53], [7.179, 10.14, 18.002], [5.141, 4.783, 13.389], [9.976, 10.349, 16.812], [1.677, 1.91, 15.882], [9.673, 0.431, 14.24], [9.166, 2.189, 15.782], [3.396, 4.56, 17.974], [5.258, 2.187, 19.262], [10.357, 8.951, 21.533], [2.261, 4.929, 13.724]]}, "run_times": ["melt and quench of 2 cells with the learned potential PET-MAD, 64 runs (165 atoms): 3,746 to 5,618 s each on 4 vCPUs (AMD EPYC).", "r²SCAN relaxation, 124 runs (165 atoms): 135 to 843 s each on 16 vCPUs (AMD EPYC, Intel Xeon).", "HSE06 single point, 4 runs (165 atoms): 507 to 550 s each on 16 vCPUs (AMD EPYC)."]}